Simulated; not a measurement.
{"formula": "V4CrFe", "space_group": "C2/m", "property": "electric field gradients and quadrupole couplings", "method": {"name": "r²SCAN", "program": "dft", "known_error": "In our tests on 74 crystals, none a known magnet or with a U, 83 quadrupole couplings lay typically 10% from the measured ones, but small ones can be far off, and in four salts with nearly degenerate d orbitals Fe's Mössbauer splittings were mostly 1.6 to 3 times too large."}, "notes": ["The gradients are for atoms at rest. Vzz is the tensor's principal value of largest size. A coupling is the size of eQVzz/h, for the isotope's tabulated quadrupole moment Q (Stone, IAEA, INDC(NDS)-0833, 2021). A site's number counts its element's sites in the structure's order.", "The gradients are those of the magnetic state, whose order, uneven filling of the orbitals or slight distortion can give a site a gradient or an asymmetry that the structure's symmetry forbids. Where it makes a site's atoms differ, the largest is given. An NQR line leaves out the hyperfine field of that order, which would split it.", "The remaining notes are on the crystal's structure and ground state.", "r²SCAN can give a metal moments that are too large, or that the real one lacks, and can choose the wrong order."], "caution": "Some of these results are doubtful; see the notes after them.", "structure": {"cell": {"a": 9.303, "b": 2.923, "c": 5.802, "beta": 108.2}, "sites": [["V", "4i", 0.3368, 0, 0.6692], ["V", "4i", 0.3389, 0, 0.1683], ["Cr", "2a", 0, 0, 0], ["Fe", "2c", 0, 0, 0.5]], "relaxed_in": "r²SCAN", "starting_structure": "a guess, made by putting other elements into another crystal's structure, and relaxing or resizing it with learned potentials"}, "values": {"sites": {"V1": {"Vzz_1e21_V_per_m2": 1.36, "asymmetry": 0.13, "Vzz_axis": "at 61° to its shortest bond (to Cr)", "isotope": "51V", "quadrupole_coupling_size_MHz": 1.71, "highest_NQR_line_MHz": 0.366}, "V2": {"Vzz_1e21_V_per_m2": 0.47, "asymmetry": 0.0, "Vzz_axis": "at 80° to its shortest bond (to Cr)", "isotope": "51V", "quadrupole_coupling_size_MHz": 0.596, "highest_NQR_line_MHz": 0.128}, "Cr": {"Vzz_1e21_V_per_m2": 2.41, "asymmetry": 0.14, "isotope": "53Cr", "quadrupole_coupling_size_MHz": 8.74, "highest_NQR_line_MHz": 4.38}, "Fe": {"Vzz_1e21_V_per_m2": 2.58, "asymmetry": 0.03}}}, "ground_state": {"method": "r²SCAN", "program": "dft", "energy_above_hull_meV_per_atom": 0, "magnetic_order": "antiferromagnetic", "kind_of_order_is_decided_in_this_method": false}, "notes_on_the_results": {"notes": ["At V2, a coarser mesh of k-points changes the gradient by 21%.", "By Löwdin's projections, V1's d orbitals hold 3.99 electrons, and dxy + dx²−y² − (dxz + dyz)/2 − dz² is +0.01, with z along the axis of Vzz; V2's d orbitals hold 3.98 electrons, and dxy + dx²−y² − (dxz + dyz)/2 − dz² is +0.05, with z along the axis of Vzz. These counts move charge from anions to cations, so they compare only between sites with like neighbours, and to about 0.03 electron. A positive imbalance makes Vzz more positive, but uneven p orbitals, which aren't counted, often outweigh it.", "At Cr and Fe, a coarser mesh of k-points may change the gradient by up to a quarter, or by 0.04 × 10²¹ V/m² where it is small.", "The remaining notes are on the crystal's structure and ground state.", "The magnetic order is undecided, since the lowest states are too close to rank with confidence."]}, "run_times": {"this_property": ["r²SCAN single point with electric field gradients, 2 runs (12 atoms, spin-polarised): 85 s (594 k-points) and 3.0 min (1,248 k-points) on 16 vCPUs (AMD EPYC).", "r²SCAN single point (12 atoms, 576 k-points, spin-polarised): 93 s on 16 vCPUs (AMD EPYC).", "Together these used 95 vCPU-minutes."]}}